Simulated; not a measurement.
{"molecule": "ZrS2", "what": "How zirconium disulfide ionises, takes up an electron and breaks into ions, in the gas", "formula": "S2Zr", "about": "Each species is calculated as one molecule in vacuum, in its lowest form found. Molecules are chosen to fill series, and some have never been made.", "series": ["The ions of MS2, in the gas", "Ions by the loss of S from MS2, in the gas"], "method": {"program": "PySCF 2.15.1, with density fitting. Our own code converges most of its orbitals, by direct minimisation, moves the atoms, and does some of its sums in a faster order.", "structures": "Relaxed in ωB97X-D3(BJ) and def2-TZVP (def2-SVP on C and H past 12 atoms), with core potentials beyond Kr, and with diffuse s and p functions for an anion. Differences of its forces gave the harmonic vibrations. Hirshfeld's charges and spins rest on spherical, spin-restricted Hartree–Fock atoms in their ground configurations, with fractional fillings.", "search": "A neutral's shapes, conformers and spins were searched with the learned potential OrbMol-v2, and then with DFT. Each ion was relaxed in its likely spins, first in def2-SVP, from the neutral's structure, from forms that the potential proposed and, with up to 8 atoms, from stretched and bent ones. It's the lowest form that any start reached, even if its bonds changed. Other isomers weren't searched for, and may lie lower.", "energies": "Differences of single points on those structures, with all electrons and scalar relativity (X2C), in x2c-TZVPPall with diffuse s, p and d functions (on H, x2c-TZVPall with a diffuse s). Each electronic state is the lowest found in ωB97X-D3(BJ), and the other methods start from it. Open shells are unrestricted, and so is a singlet where that was found to lower it. The main method is ωB97M-V, whose VV10 term is added after convergence, and B2GP-PLYP is a double hybrid. Each species has the spin that is lowest in ωB97M-V, unless all three other functionals put another lower. PBE0, and r²SCAN more so, tend to spread a hole or an extra electron too widely, which makes such ions too stable. An anion counts only if it holds its electron, in ωB97M-V and at its own structure, since the energy of one that doesn't depends on the basis.", "CCSD(T)": "On BHandHLYP's determinant of the same state, in x2c-QZVPPall with diffuse s to f functions (on H, x2c-TZVPPall with diffuse s and p). The empty orbitals are cut to the natural ones with fillings over about 10⁻⁴, and MP2 adds the rest. The valence is correlated, with the outer core of groups 1 to 12 and the filled d shell of groups 13 and 14. It isn't extrapolated to a complete basis.", "shared_terms": "Every method's value includes the same spin–orbit shift, from two-component X2C with Boettger's screening, in a split-valence basis, with 30% exact and 70% non-collinear Slater exchange, whose spin part is scaled where a transition metal's spin would otherwise change. In tests that scaling itself lowered a state by up to 0.14 eV (2% of an ionisation energy), and which states had it isn't recorded. The shift can also miss much of a degenerate level's lowering, which matters most in small radicals of heavy metals. Adiabatic values and thresholds are for 0 K, with the same unscaled zero-point energies. Vertical ones have none. An affinity is positive where the anion lies below the neutral."}, "checks_against_measurements": ["On 24 measured vertical ionisation energies of transition metals' compounds (d⁰ and d¹⁰ halides and oxides, metallocenes and two carbonyls), ωB97M-V is off by a mean of 0.22 eV (2.3%), which passes the limit of 5% that was set beforehand, as do its trends. It had no case like this one, so this counts as unchecked.", "On 23 measured adiabatic ionisation energies of transition metals' compounds (small oxides, carbonyls, Cp compounds and three monofluorides), ωB97M-V is off by a mean of 0.22 eV (2.9%), which passes the limit of 5% that was set beforehand, as do its trends. It had no case like this one, so this counts as unchecked.", "On 36 measured adiabatic electron affinities of transition metals' compounds (mostly oxides and carbonyls, with only two halides), ωB97M-V is off by a mean of 0.20 eV (9.8%), which passes the limit of 12% that was set beforehand, as do its trends. It had no case like this one, so this counts as unchecked.", "On 14 measured vertical detachment energies (two thirds of them of metal halides' closed-shell anions), ωB97M-V is off by a mean of 0.13 eV (2.7%), but that is too few to judge. It gave no value for 1 more. Its mean signed error is -2.0%, and its largest is 0.22 eV. Its differences between related molecules are 17% off, and 5 of the 5 that are clearly not zero have the right sign. The other methods' mean errors are PBE0-D3(BJ) 11.1% on 14, r²SCAN-D4 15.0% on 14, B2GP-PLYP-D3(BJ) 5.4% on 14, CCSD(T) 1.2% on 14.", "On 16 measured thresholds of dissociative ionisation (of halomethanes, three hydrides and three carbonyls), ωB97M-V is off by a mean of 0.25 eV (2.1%), which passes the limit of 3% that was set beforehand, as do its trends. It had no case like this one, so this counts as unchecked.", "Vertical affinities and the other thresholds have no check of their own."], "check_of_the_search": "120 of these molecules, of up to 25 atoms, were drawn at random and calculated again from other starts, with twice the search. Of 63 main-group ones, 59 kept their ionisation energies and adiabatic affinity within 0.05 eV (about 0.5% of an ionisation energy), and in 1 a value changed by over 0.2 eV or only one search found the ion. Of 57 with a transition metal, 54 kept their ionisation energies and adiabatic affinity within 0.05 eV (about 0.5% of an ionisation energy), and in none a value changed by over 0.2 eV or only one search found the ion.", "check_in_a_second_code": "Psi4 1.11 repeated ωB97M-V's single points for 56 small molecules drawn at random, from its own first guess and with no search for the electronic state. Of 99 adiabatic ionisation energies and affinities, 88 agree within 0.02 eV (about 0.2% of an ionisation energy, or 1% of an affinity), and 9 differ by over 0.1 eV. In 8 of those Psi4's total energies are the higher, as they would be if it stopped in a higher state. The median difference is 0.3 meV. ", "doubts": ["Some of these results are doubtful; see the notes after them."], "ionisation": {"vertical_ionisation_energy": {"eV": {"ωB97M-V": 8.41, "PBE0-D3(BJ)": 8.29, "r²SCAN-D4": 8.23, "B2GP-PLYP-D3(BJ)": 8.45, "CCSD(T)": 8.39}, "agreement": "They agree on its sign, and span 0.22 eV (3% of ωB97M-V's).", "of_which_eV": {"spin–orbit": 0.0}}, "adiabatic_ionisation_energy": {"eV": {"ωB97M-V": 8.1, "PBE0-D3(BJ)": 7.99, "r²SCAN-D4": 7.97, "B2GP-PLYP-D3(BJ)": 8.08, "CCSD(T)": 8.07}, "agreement": "They agree on its sign, and span 0.13 eV (2% of ωB97M-V's).", "of_which_eV": {"zero-point": -0.01, "spin–orbit": 0.0}}, "the_ion's_relaxation_from_the_neutral's_structure_in_ωB97M-V_eV": -0.31, "the_orbital_that_is_emptied_in_ωB97M-V": {"percent_on": {"S 3p": 95}, "rms_radius_Å": 2.2, "without_that_electron_it_is_a": "doublet"}}, "attachment": {"vertical_electron_affinity": {"eV": {"ωB97M-V": 2.03, "PBE0-D3(BJ)": 2.05, "r²SCAN-D4": 2.01, "B2GP-PLYP-D3(BJ)": 1.97, "CCSD(T)": 2.04}, "agreement": "They agree on its sign, and span 0.08 eV (4% of ωB97M-V's).", "of_which_eV": {"spin–orbit": 0.0}}, "adiabatic_electron_affinity": {"eV": {"ωB97M-V": 2.16, "PBE0-D3(BJ)": 2.15, "r²SCAN-D4": 2.12, "B2GP-PLYP-D3(BJ)": 2.09, "CCSD(T)": 2.18}, "agreement": "They agree on its sign, and span 0.09 eV (4% of ωB97M-V's).", "of_which_eV": {"zero-point": 0.01, "spin–orbit": 0.0}}, "anion's_vertical_detachment_energy": {"eV": {"ωB97M-V": 2.23, "PBE0-D3(BJ)": 2.23, "r²SCAN-D4": 2.18, "B2GP-PLYP-D3(BJ)": 2.14, "CCSD(T)": 2.22}, "agreement": "They agree on its sign, and span 0.09 eV (4% of ωB97M-V's).", "of_which_eV": {"spin–orbit": 0.0}}, "the_ion's_relaxation_from_the_neutral's_structure_in_ωB97M-V_eV": -0.12, "the_extra_electron's_orbital_in_the_relaxed_anion_in_ωB97M-V": {"percent_on": {"Zr 5s": 56, "Zr 4d": 29, "beyond the free atoms' filled and partly filled shells": 10}, "rms_radius_Å": 2.0, "without_that_electron_it_is_a": "singlet"}}, "breaking": {"a_threshold_is": "The least energy that an electron has to bring, for two parts at rest in their lowest forms. An ion can appear later than that, since no barrier or rate of breaking is calculated, and attachment happens only at the molecule's resonances, which aren't calculated either. A negative threshold means that the step gives out energy. To break a bond into neutrals or an ion pair, an electron usually has to excite the molecule first, which can take several eV more than the energy given. Only the breaks that are listed were calculated, and another, such as one within a ligand or the loss of H2 or HX, may need less.", "breaks": [{"parts": [{"species": "ZrS", "name": "zirconium monosulfide", "spins": {"ZrS": "singlet", "ZrS⁺": "doublet", "ZrS⁻": "doublet"}, "in_ωB97M-V_eV": {"adiabatic ionisation energy": 6.82, "adiabatic electron affinity": 1.41}}, {"species": "S", "name": "sulfur atom", "spins": {"S": "triplet", "S⁺": "quartet", "S⁻": "doublet"}, "in_ωB97M-V_eV": {"adiabatic ionisation energy": 10.38, "adiabatic electron affinity": 2.13}}], "thresholds": [{"bond dissociation energy at 0 K": "ZrS2 → ZrS + S", "eV": {"ωB97M-V": 5.02, "PBE0-D3(BJ)": 5.12, "r²SCAN-D4": 5.2, "B2GP-PLYP-D3(BJ)": 5.18, "CCSD(T)": 5.07}, "agreement": "They agree on its sign, and span 0.18 eV (4% of ωB97M-V's).", "of_which_eV": {"zero-point": -0.04, "spin–orbit": -0.03}}, {"dissociative ionisation": "e⁻ + ZrS2 → ZrS⁺ + S + 2 e⁻", "eV": {"ωB97M-V": 11.84, "PBE0-D3(BJ)": 11.96, "r²SCAN-D4": 12.11, "B2GP-PLYP-D3(BJ)": 12.02, "CCSD(T)": 12.02}, "agreement": "They agree on its sign, and span 0.27 eV (2% of ωB97M-V's).", "of_which_eV": {"zero-point": -0.04, "spin–orbit": -0.01}, "dissociation_energy_of_ZrS2⁺_into_these_in_ωB97M-V_eV": 3.74}, {"dissociative ionisation": "e⁻ + ZrS2 → ZrS + S⁺ + 2 e⁻", "eV": {"ωB97M-V": 15.4, "PBE0-D3(BJ)": 15.52, "r²SCAN-D4": 15.58, "B2GP-PLYP-D3(BJ)": 15.44, "CCSD(T)": 15.32}, "agreement": "They agree on its sign, and span 0.26 eV (2% of ωB97M-V's).", "of_which_eV": {"zero-point": -0.04, "spin–orbit": -0.02}, "dissociation_energy_of_ZrS2⁺_into_these_in_ωB97M-V_eV": 7.31}, {"dissociative attachment": "e⁻ + ZrS2 → ZrS⁻ + S", "eV": {"ωB97M-V": 3.61, "PBE0-D3(BJ)": 3.77, "r²SCAN-D4": 3.9, "B2GP-PLYP-D3(BJ)": 3.88, "CCSD(T)": 3.56}, "agreement": "They agree on its sign, and span 0.34 eV (9% of ωB97M-V's).", "of_which_eV": {"zero-point": -0.05, "spin–orbit": -0.03}, "dissociation_energy_of_ZrS2⁻_into_these_in_ωB97M-V_eV": 5.77}, {"dissociative attachment": "e⁻ + ZrS2 → ZrS + S⁻", "eV": {"ωB97M-V": 2.89, "PBE0-D3(BJ)": 3.05, "r²SCAN-D4": 3.07, "B2GP-PLYP-D3(BJ)": 3.18, "CCSD(T)": 3.05}, "agreement": "They agree on its sign, and span 0.29 eV (10% of ωB97M-V's).", "of_which_eV": {"zero-point": -0.04, "spin–orbit": -0.04}, "dissociation_energy_of_ZrS2⁻_into_these_in_ωB97M-V_eV": 5.05}, {"ion pair": "e⁻ + ZrS2 → ZrS⁺ + S⁻ + e⁻", "eV": {"ωB97M-V": 9.71, "PBE0-D3(BJ)": 9.89, "r²SCAN-D4": 9.98, "B2GP-PLYP-D3(BJ)": 10.01, "CCSD(T)": 9.99}, "agreement": "They agree on its sign, and span 0.30 eV (3% of ωB97M-V's).", "of_which_eV": {"zero-point": -0.04, "spin–orbit": -0.03}}]}], "notes": ["In ωB97M-V the lowest dissociative ionisation here is e⁻ + ZrS2 → ZrS⁺ + S + 2 e⁻, at 11.84 eV. It's the lowest in the other methods too.", "In ωB97M-V the lowest dissociative attachment here is e⁻ + ZrS2 → ZrS + S⁻, at 2.89 eV. It's the lowest in the other methods too."]}, "structures": [{"species": "ZrS2", "spin": "singlet", "starts_relaxed": {"by the learned potential": 8, "by DFT": 5}, "in_ωB97X-D3(BJ)": {"parts": [{"part": "Zr", "count": 1, "Hirshfeld_charge_e": 0.8}, {"part": "S", "count": 2, "distances_Å": {"Zr–S": 2.195}, "Hirshfeld_charge_e": -0.4}], "angles_degrees": {"S–Zr–S": [112]}, "zero_point_energy_eV": 0.079, "harmonic_wavenumbers_cm⁻¹": "153 557 561", "atoms_Å": "Zr 0.000 0.000 0.000; S 2.017 0.865 0.015; S -1.386 1.173 -1.233"}}, {"species": "ZrS2⁺", "spin": "doublet", "⟨S²⟩_in_ωB97M-V": 0.79, "starts_relaxed": {"by the learned potential": 18, "by DFT": 7}, "in_ωB97X-D3(BJ)": {"parts": [{"part": "Zr", "count": 1, "Hirshfeld_charge_e": 1.08, "Hirshfeld_spin": -0.1}, {"part": "S", "count": 2, "distances_Å": {"Zr–S": 2.192}, "Hirshfeld_charge_e": -0.04, "Hirshfeld_spin": 0.55}], "angles_degrees": {"S–Zr–S": [88]}, "zero_point_energy_eV": 0.066, "harmonic_wavenumbers_cm⁻¹": "159 334 571", "atoms_Å": "Zr 0.000 0.000 0.000; S 1.842 1.152 -0.292; S -0.999 1.384 -1.375"}}, {"species": "ZrS2⁻", "spin": "doublet", "⟨S²⟩_in_ωB97M-V": 0.75, "starts_relaxed": {"by the learned potential": 18, "by DFT": 7}, "in_ωB97X-D3(BJ)": {"parts": [{"part": "Zr", "count": 1, "Hirshfeld_charge_e": 0.2, "Hirshfeld_spin": 0.98}, {"part": "S", "count": 2, "distances_Å": {"Zr–S": 2.25}, "Hirshfeld_charge_e": -0.6, "Hirshfeld_spin": 0.01}], "angles_degrees": {"S–Zr–S": [120]}, "zero_point_energy_eV": 0.07, "harmonic_wavenumbers_cm⁻¹": "126 502 505", "atoms_Å": "Zr 0.000 0.000 0.000; S 2.107 0.781 0.120; S -1.539 1.102 -1.216"}}], "notes_on_the_results": {"doubts": ["The methods disagree on the spin of ZrS: the triplet is lower in PBE0-D3(BJ) and r²SCAN-D4, by up to 0.12 eV. The relaxed ZrS is taken as the singlet in every method.", "In ωB97M-V, ZrS is a mixture of spins (⟨S²⟩ is 0.57, against 0.00 for a pure singlet), and no energy is corrected for that.", "In the reference determinant of B2GP-PLYP-D3(BJ), ZrS⁻ is a mixture of spins (⟨S²⟩ is 1.06, against 0.75 for a pure doublet), which makes B2GP-PLYP-D3(BJ) less sure.", "In the reference determinant of B2GP-PLYP-D3(BJ), ZrS2⁺ at the neutral's structure is a mixture of spins (⟨S²⟩ is 0.90, against 0.75 for a pure doublet), which makes B2GP-PLYP-D3(BJ) less sure."]}, "run_times": ["search over shapes, conformers and spins, with the learned potential OrbMol-v2, 2 runs (2 to 3 atoms): 12 to 15 s each on 4 vCPUs (AMD EPYC, Intel Xeon).", "ωB97X-D3(BJ) relaxations of a neutral species, with its vibrations, and its single points in four functionals and with spin–orbit coupling, and its ions at that structure, its Hartree–Fock orbitals and its dipole in small fields, in PySCF, 3 runs (1 to 3 atoms): 23 to 311 s each on 4 vCPUs (AMD EPYC, Intel Xeon).", "CCSD(T) in a quadruple-zeta basis, in PySCF, 3 runs (3 atoms): 140 to 427 s each on 8 vCPUs (AMD EPYC).", "search over the ions' shapes, conformers and spins, with the learned potential OrbMol-v2 (3 atoms): 13 s on 4 vCPUs (AMD EPYC).", "ωB97X-D3(BJ) relaxations of a cation, with its vibrations, and its single points in four functionals and with spin–orbit coupling, in PySCF, 3 runs (1 to 3 atoms): 10 to 448 s each on 4 vCPUs (AMD EPYC).", "ωB97X-D3(BJ) relaxations of an anion, with its vibrations, and its single points in four functionals and with spin–orbit coupling, in PySCF, 3 runs (1 to 3 atoms): 16 to 208 s each on 4 vCPUs (AMD EPYC, Intel Xeon).", "CCSD(T) in a quadruple-zeta basis, in PySCF, 6 runs (1 to 2 atoms): 6 to 142 s each on 4 vCPUs (AMD EPYC, Intel Xeon)."]}